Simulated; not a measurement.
{"formula": "K6CdO4", "space_group": "P6_3mc", "property": "lattice thermal conductivity", "of": {"temperature_K": 600}, "method": {"name": "the phonons' Boltzmann equation with three-phonon, four-phonon and isotope scattering, and wave-like tunnelling between branches, on forces from r²SCAN", "program": "The DFT code, phono3py 4.13 and FourPhonon 1.3, with our own scripts for the force constants", "known_error": "In our tests near 300 K, some in PBEsol, crystals that were too anharmonic for this method or had imaginary modes came out at 0.3 to 4 times the measured value."}, "notes": ["The crystal is taken as perfectly ordered, and any mixing of its elements on one kind of site, as in a solid solution, would usually lower the conductivity, and greatly if their masses differ widely.", "An element's sites are numbered in the order in which the structure lists them.", "Wavevectors q are in the reciprocal axes of the conventional cell.", "The remaining notes are on the crystal's structure and ground state.", "The gap of an oxide of Zn, Cd, In or tetravalent Sn in r²SCAN is often half the real one."], "caution": "Some of these results are doubtful; see the notes after them.", "values": {"conductivity_W_per_m_K": null}, "structure": {"cell": {"a": 8.659, "c": 6.617}, "sites": [["K", "6c", 0.1439, 0.8561, 0], ["K", "6c", 0.4634, 0.5366, 0.3311], ["Cd", "2b", "1/3", "2/3", 0.7214], ["O", "2b", "1/3", "2/3", 0.0544], ["O", "6c", 0.192, 0.808, 0.61]], "relaxed_in": "r²SCAN", "starting_structure": "a calculated one from the Materials Project"}, "ground_state": {"method": "r²SCAN", "program": "dft", "energy_above_hull_meV_per_atom": 0, "magnetic_order": "none"}, "notes_on_the_results": {"notes": ["The conductivity isn't settled, since in displacements as large as thermal motion's at 600 K the cubic forces are 42.4% of the harmonic ones, and we trust force constants of the lattice at rest only up to 30%. The fitted force constants give no imaginary phonon.", "Its phonons' widths are on average 13.9% of their frequencies, where we trust this perturbation theory only up to 8%. The solution itself came to 0.98 W/(m K), as a mean over directions. That and the figures below may be far off, and count as no values. In our tests, crystals that were too anharmonic mostly came out at 0.4 to 0.9 times their measured conductivities, but CuI at 4 times. The force constants were fitted to the forces in 64 randomly displaced supercells, with Born charges found by perturbation theory with r²SCAN.", "By direction, the solution came to 0.95 W/(m K) in the plane of a and b, and 1.04 along c.", "The heat capacity is 2.08 MJ/(m³ K). In displacements as large as classical thermal motion's, the cubic forces are 42% of the harmonic ones. The strongest bonds set that figure, which says little of a loosely held atom. Over all the modes, most of which carry little heat, the phonons' widths are on average 13.9% of their frequencies. Four-phonon collisions make 18% of the scattering of those that carry the heat.", "Half of the heat is carried by phonons below 36 cm⁻¹, and nine tenths below 100, in a spectrum that reaches 455. Half is carried by free paths of over 11 nm, in modes that hold 0.46% of the heat capacity. Half is carried by phonons that are faster than 2.1 km/s, and half by those that live longer than 3.9 ps. These medians follow whichever modes still carry the heat, so more scattering can raise them.", "By frequency, in steps of 20 cm⁻¹ from zero, the shares of the heat are 15, 41, 26, 7, 1, 1, 2, 2 and 1%, with 4% above 180. By branch, counted from the lowest at each wavevector, the first 6 carry 26, 31, 27, 2, 1 and 1%, and the other 60 together 12%.", "These are the 8 modes with the largest shares of the heat on this mesh of 343 wavevectors, each with its number of equivalent wavevectors, its frequency, speed and lifetime, and their joint share: branch 3 at q = (1/7, 0, 0), ×6, 28 cm⁻¹, 4.3 km/s, 7.8 ps, 7.7%; branch 3 at q = (1/7, 0, 1/7), ×12, 41 cm⁻¹, 4.0 km/s, 3.9 ps, 6.7%; branch 2 at q = (1/7, 0, 0), ×6, 15 cm⁻¹, 2.3 km/s, 22 ps, 6.2%; branch 2 at q = (1/7, 0, 1/7), ×12, 24 cm⁻¹, 2.4 km/s, 9.1 ps, 5.4%; branch 1 at q = (1/7, 0, 0), ×6, 14 cm⁻¹, 2.1 km/s, 20 ps, 4.7%; branch 1 at q = (1/7, 0, 1/7), ×12, 22 cm⁻¹, 2.1 km/s, 9.0 ps, 4.3%; branch 3 at q = (0, 0, 1/7), ×2, 32 cm⁻¹, 4.4 km/s, 7.4 ps, 3.3%; branch 2 at q = (1/7, 1/7, 1/7), ×12, 31 cm⁻¹, 2.2 km/s, 6.0 ps, 2.4%. The modes nearest Γ also stand for the longer waves that the mesh misses, so their shares, and those of the lowest frequencies, depend on the mesh. The four-phonon rates are sampled at random, so the lifetime and share of a mode that is scattered mostly that way can be far off.", "It would be 12% higher without four-phonon scattering, the same with one isotope of each element, and the same by relaxation times, which treat every collision as resisting the flow. Tunnelling between modes gives 47% of it, or 0.46 W/(m K), which is left out of the shares of the heat above. Our own correction for the longest sound waves, which phono3py's mesh samples poorly, gives 9% of the conductivity. In grains of 100 nm, whose walls scatter every phonon, it is 0.90 W/(m K), or 92% as much. That includes 0.46 W/(m K) of tunnelling, which was calculated again with the walls' scattering added to the modes' widths. Of the heat in those grains, tunnelling aside, half is carried below 40 cm⁻¹ and nine tenths below 123, and the lowest three branches carry 81%. With tunnelling, the conductivity within such a grain is 0.87 W/(m K) along a, 0.87 along b and 0.96 along c. Tunnelling isn't calculated again for the mean values without four-phonon scattering and with one isotope of each element, but is held at 0.46 W/(m K).", "By the fitted force constants, the lowest optical mode at Γ is 78 cm⁻¹, moving the atoms mostly perpendicular to c, with 99% of its kinetic energy on K (66% on K2 and 33% on K1); and the lowest mode of the waves that double the cell, at M, is 38 cm⁻¹, moving the atoms mostly perpendicular to c, with 51% of its kinetic energy on K (33% on K2 and 18% on K1), 36% on Cd and 14% on O. Under 40 cm⁻¹ the fit can be off by tens of cm⁻¹, and can hide a weak instability. A mode can be low because its atoms are heavy, so these shares needn't show which atom is held most loosely.", "At 600 K its phonons are strongly damped. Heat then also shifts their frequencies, which is left out, and can change the value by a third or more.", "A separate calculation of its harmonic spectrum, by frozen waves, found no imaginary mode at its own wavevectors."]}, "run_times": {"this_property": ["Drawing of randomly displaced supercells: 3 s on 4 vCPUs (AMD EPYC).", "r²SCAN single point, 68 runs: from 9 s (88 atoms, 2 k-points) to 31 s (110 atoms, 4 k-points) on 16 vCPUs (AMD EPYC), summing to 21 min.", "r²SCAN DFPT permittivity and Born charges with their ground state (22 atoms, 4×4×4 k-mesh, further k-points of its own for the field's response): 26 s on 16 vCPUs (AMD EPYC).", "phono3py and FourPhonon, phonon Boltzmann transport with three-phonon scattering and randomly sampled four-phonon processes, after a fit of force constants to given forces (22 atoms, 343 three-phonon q-points): 3.2 min on 16 vCPUs (AMD EPYC).", "Together these used 6.5 vCPU-hours."]}}